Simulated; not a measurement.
{"formula": "V5Ga4", "space_group": "I4/mmm", "property": "magnetocrystalline anisotropy and orbital moments", "method": {"name": "r²SCAN with spin–orbit coupling, in the projected form, by second variation, summed by tetrahedra", "program": "dft", "known_error": "On 20 ferromagnetic metals in our tests, given their measured structures and orders, it had the measured easy direction for 16 and the anisotropy constant within a factor of two for 10, but another order can reverse its sign. r²SCAN has no unique form for spins that can tilt. On 60 random magnets with small cells, in the DFT code but with smearing, older PAW data and coarser k-meshes, the spin–orbit part in its multicollinear form, which we trust less, differed from the projected form's by a median of 21%, and had the other sign for 6. In the projected form, second variation came within 10% of self-consistent runs for 56 of the 58 of those that had both."}, "notes": ["In the calculated order, spins are opposed in all of the V2–V2 pairs at 2.65 Å and in half of the V1–V2 pairs at 2.92 Å. An element's sites are numbered as they come in the structure. The real crystal's pattern can be another.", "The anisotropy is for 0 K, and includes the dipolar energy. We haven't tested the orbital moments against measurements.", "The remaining notes are on the crystal's structure and ground state.", "r²SCAN can give a metal moments that are too large, or that the real one lacks, and can choose the wrong order."], "caution": "The crystal's structure or ground state is in some doubt; see the notes after the results.", "structure": {"cell": {"a": 8.786, "c": 3.285}, "sites": [["V", "2a", 0, 0, 0], ["V", "8i", 0.3328, 0, 0], ["Ga", "8h", 0.3318, 0.3318, 0]], "relaxed_in": "r²SCAN", "starting_structure": "a calculated one from the Alexandria database"}, "values": {"anisotropy_constant_MJ_per_m3": -0.28, "anisotropy_energy_meV_per_magnetic_atom": -0.044, "easy_plane_at_right_angles_to": "c", "direction_is_clear_of_the_k_point_error": true, "spin_magnetisation_T": 0.09, "orbital_moments_μB": {"spins along c": {"V1": -0.013, "V2": -0.014}, "spins along a": {"V1": -0.018, "V2": -0.019}}}, "ground_state": {"method": "r²SCAN", "program": "dft", "energy_above_hull_meV_per_atom": 74, "magnetic_order": "ferrimagnetic"}, "notes_on_the_results": {"notes": ["Spin–orbit coupling is added to the collinear state by second variation. In r²SCAN the spin moments within atomic spheres are V1 0.80, V2 ±1.26 μB.", "The spins lie in the plane at right angles to c. Along c they cost 0.044 meV per magnetic atom more, so K = −0.277 MJ/m³, to within about 0.006 from the k-points and how they are summed. The order has less symmetry than the crystal, and these directions are for one of its domains.", "In meV per magnetic atom, the energy along a less that along c is made of −0.041 from spin–orbit coupling in second variation with smearing, −0.002 from removing the smearing and +0.000 from the dipolar fields between the atoms (without a sample's shape). Half the change in each element's spin–orbit energy is V −0.032, Ga −0.009. That splits what two elements cause together equally between them, and would add up to the first part if second order were exact.", "Orbital moments are means over a site's atoms, projected on orthogonalised (Löwdin) atomic orbitals, in second variation, and positive where parallel to the atom's spin.", "The anisotropy field 2|K|/M would be 8.0 T, but no field, magnetic hardness or energy product is given as a value where μ₀M is under 0.2 T.", "The dipolar part is summed over the spin density of the run without spin–orbit coupling. It leaves out each atom's field on itself, taking an atom to be all the points that lie nearest to it. With touching spheres as the atoms, it would be −0.001 meV per magnetic atom, in place of +0.000.", "In its projected form, r²SCAN sees the spin density only along the direction that is being tested, so a tilt of the spins away from that direction has no exchange field.", "The finest k-mesh has 3,000 points. The directions' energies are summed on it by tetrahedra, which have no smearing but converge more slowly with the k-mesh. The density, the spin and orbital moments and the elements' shares have a Gaussian smearing of 0.1 eV. The PAW data and the cutoff, of 429 eV, are the defaults of the DFT code.", "The remaining notes are on the crystal's structure and ground state.", "Another structure of this formula, one built by analogy with a form of Nb₅Ga₄, in space group P6_3/mcm, lies 31 meV per atom below the crystal.", "In its magnetic order, a distortion strains the crystal by up to 2.0% and shifts atoms by up to 0.07 Å, which is averaged out in the structure that is given."]}, "run_times": {"this_property": ["r²SCAN single point (9 atoms, 375 k-points, spin-polarised): 42 s on 4 vCPUs (Intel Xeon).", "NumPy and SciPy, dipolar sum over the spin density: 9 s on 4 vCPUs (Intel Xeon).", "r²SCAN single point with force-theorem magnetic anisotropy, continued from the converged state (9 atoms, 375 k-points, 3,000-point k-mesh for the non-self-consistent bands, spin-polarised): 7.8 min on 4 vCPUs (Intel Xeon).", "Together these used 35 vCPU-minutes."]}}